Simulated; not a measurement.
{"formula": "Hf2CuC", "space_group": "Cmcm", "property": "electric field gradients and quadrupole couplings", "method": {"name": "r²SCAN", "program": "dft", "known_error": "In our tests on 74 crystals, 83 quadrupole couplings of various elements lay typically 10% from the measured ones, and within 25% four times in five, though small ones can be far off."}, "notes": ["The gradients are for atoms at rest. Vzz is the tensor's principal value of largest size. A coupling is the size of eQVzz/h, for the isotope's tabulated quadrupole moment Q (Stone, IAEA, INDC(NDS)-0833, 2021). A site's number counts its element's sites in the structure's order.", "Spin–orbit coupling is left out, which can move the gradients at and beside Hf. In our tests it moved some heavy elements' by next to nothing, and Bi's in Bi₂Se₃ by over half."], "caution": "Some of these results are doubtful; see the notes after them.", "values": {"sites": {"Hf1": {"Vzz_1e21_V_per_m2": 21.4, "asymmetry": 0.37, "isotope": "177Hf", "quadrupole_coupling_size_MHz": 1742, "highest_NQR_line_MHz": 368}, "Hf2": {"Vzz_1e21_V_per_m2": -22.2, "asymmetry": 0.33, "isotope": "177Hf", "quadrupole_coupling_size_MHz": 1812, "highest_NQR_line_MHz": 384}, "Cu": {"Vzz_1e21_V_per_m2": -3.4, "asymmetry": 0.84, "Vzz_axis": "along c", "isotope": "63Cu", "quadrupole_coupling_size_MHz": 18.1, "highest_NQR_line_MHz": 10.1}, "C": {"Vzz_1e21_V_per_m2": -0.19, "asymmetry": 0.32}}}, "structure": {"cell": {"a": 3.225, "b": 16.367, "c": 4.526}, "sites": [["Hf", "4c", 0, 0.0965, 0.25], ["Hf", "4c", 0, 0.2923, 0.25], ["Cu", "4c", 0, 0.4599, 0.25], ["C", "4c", 0, 0.6948, 0.25]], "relaxed_in": "r²SCAN", "starting_structure": "a guess, made by putting other elements into a known structure and scaling its cell"}, "ground_state": {"method": "r²SCAN", "program": "dft", "energy_above_hull_meV_per_atom": 51, "magnetic_order": "none"}, "notes_on_the_results": {"notes": ["By Löwdin's projections, Cu's d orbitals hold 9.66 electrons, and dxy + dx²−y² − (dxz + dyz)/2 − dz² is 0.00, with z along the axis of Vzz. These counts move charge from anions to cations, so they compare only between sites with like neighbours, and to about 0.03 electron. A positive imbalance makes Vzz more positive, but uneven p orbitals, which aren't counted, often outweigh it.", "At Hf1, Hf2 and C, a coarser mesh of k-points may change the gradient by up to a quarter, or by 0.04 × 10²¹ V/m² where it is small.", "Where the asymmetry is near 1, Vzz's sign and axis say little."]}, "run_times": {"this_property": ["r²SCAN single point with electric field gradients, 2 runs (8 atoms): 22 s (1,620 k-points) and 38 s (3,240 k-points) on 16 vCPUs (AMD EPYC).", "r²SCAN single point (8 atoms, 720 k-points): 40 s on 4 vCPUs (AMD EPYC).", "Together these used 19 vCPU-minutes."]}}